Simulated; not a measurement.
{"formula": "Mg7Bi5", "space_group": "C2/m", "property": "electric field gradients and quadrupole couplings", "method": {"name": "r²SCAN+rVV10", "program": "dft", "known_error": "In our tests on 74 crystals, 83 quadrupole couplings of various elements lay typically 10% from the measured ones, and within 25% four times in five, though small ones can be far off."}, "notes": ["The gradients are for atoms at rest. Vzz is the tensor's principal value of largest size. A coupling is the size of eQVzz/h, for the isotope's tabulated quadrupole moment Q (Stone, IAEA, INDC(NDS)-0833, 2021, and for Bi arXiv:2503.19488). A site's number counts its element's sites in the structure's order. The gradients are calculated with harder PAW data than usual, which can change the gradients at elements other than Bi by about a tenth.", "Spin–orbit coupling is left out, which can move the gradients at and beside Bi. In our tests it moved some heavy elements' by next to nothing, and Bi's in Bi₂Se₃ by over half."], "caution": "Some of these results are doubtful; see the notes after them.", "structure": {"cell": {"a": 14.618, "b": 4.071, "c": 11.88, "beta": 107.1}, "sites": [["Mg", "2a", 0, 0, 0], ["Mg", "4i", 0.1588, 0, 0.5385], ["Mg", "4i", 0.2457, 0, 0.8544], ["Mg", "4i", 0.4503, 0, 0.7156], ["Bi", "2d", 0, 0.5, 0.5], ["Bi", "4i", 0.2002, 0, 0.3054], ["Bi", "4i", 0.3855, 0, 0.0845]], "relaxed_in": "r²SCAN+rVV10", "starting_structure": "a calculated one from the Alexandria database"}, "values": {"sites": {"Mg1": {"Vzz_1e21_V_per_m2": 2.66, "asymmetry": 0.32, "isotope": "25Mg", "quadrupole_coupling_size_MHz": 12.8, "highest_NQR_line_MHz": 3.77}, "Mg2": {"Vzz_1e21_V_per_m2": -0.39, "asymmetry": 0.97, "isotope": "25Mg", "quadrupole_coupling_size_MHz": 1.89, "highest_NQR_line_MHz": 0.503}, "Mg3": {"Vzz_1e21_V_per_m2": -0.38, "asymmetry": 0.89, "isotope": "25Mg", "quadrupole_coupling_size_MHz": 1.81, "highest_NQR_line_MHz": 0.487}, "Mg4": {"Vzz_1e21_V_per_m2": 0.77, "asymmetry": 0.9, "isotope": "25Mg", "quadrupole_coupling_size_MHz": 3.71, "highest_NQR_line_MHz": 0.997}, "Bi1": {"Vzz_1e21_V_per_m2": 40.3, "asymmetry": 0.51, "Vzz_axis": "along b", "isotope": "209Bi", "quadrupole_coupling_size_MHz": 411, "highest_NQR_line_MHz": 67.1}, "Bi2": {"Vzz_1e21_V_per_m2": -4.9, "asymmetry": 0.51, "Vzz_axis": "at 53° to its shortest bond (to Mg)", "isotope": "209Bi", "quadrupole_coupling_size_MHz": 50.0, "highest_NQR_line_MHz": 8.16}, "Bi3": {"Vzz_1e21_V_per_m2": 36.9, "asymmetry": 0.09, "Vzz_axis": "along b", "isotope": "209Bi", "quadrupole_coupling_size_MHz": 377, "highest_NQR_line_MHz": 62.7}}}, "ground_state": {"method": "r²SCAN+rVV10", "program": "dft", "energy_above_hull_meV_per_atom": 85, "magnetic_order": "none"}, "notes_on_the_results": {"notes": ["At Bi1, a coarser mesh of k-points changes the gradient by 7%.", "At Bi2, a coarser mesh of k-points changes the gradient by 10%.", "By Löwdin's projections, Bi1's p orbital along the axis of Vzz holds 1.44 electrons, and the two across it 1.65 each on average; Bi2's p orbital along the axis of Vzz holds 1.61 electrons, and the two across it 1.60 each on average; Bi3's p orbital along the axis of Vzz holds 1.46 electrons, and the two across it 1.64 each on average. These counts move charge from anions to cations, so they compare only between sites with like neighbours, and to about 0.03 electron. In our tests such counts followed large changes of a gradient, but not always those of about 10%.", "At Mg1, Mg2, Mg3 and Mg4, a coarser mesh of k-points may change the gradient by up to a quarter, or by 0.04 × 10²¹ V/m² where it is small.", "Where the asymmetry is near 1, Vzz's sign and axis say little.", "The remaining notes are on the crystal's structure and ground state.", "Spin–orbit coupling takes the ground state's density of states at the Fermi level from 0.13 to 0.18 per eV per atom."]}, "run_times": {"this_property": ["r²SCAN+rVV10 single point with electric field gradients, 2 runs (12 atoms, 800 eV cutoff): 40 s (288 k-points) and 62 s (640 k-points) on 16 vCPUs (AMD EPYC).", "r²SCAN+rVV10 single point (12 atoms, 288 k-points): 20 s on 16 vCPUs (AMD EPYC).", "Together these used 33 vCPU-minutes."]}}